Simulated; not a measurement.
{"formula": "Ca2AuSb", "space_group": "Fm-3m", "property": "point defect", "of": {"defect": "Sn on Sb's site"}, "method": {"name": "r²SCAN+rVV10 supercell at one k-point, searched from several starting structures in PBEsol, corrected for its size, and set against HSE06's band edges", "program": "VASP 6.6.1, with our DFT code for the band edges and the permittivity, and pydefect 0.10.1 for the correction", "known_error": "Twenty-four acceptors' levels were 0.26 eV from measured ones on average, and mostly too deep; formation energies were 0.5 eV off for Schottky and Frenkel pairs, nearly all in halides, and a like calculation of neutral oxygen vacancies was 0.8 eV off."}, "notes": ["Only the nearest neighbours are listed, so longer bonds may be left out.", "The remaining notes are on the crystal's structure and ground state.", "The ground state's two gaps alone don't show whether spin–orbit coupling has inverted the bands.", "Without spin–orbit coupling, a narrow gap in r²SCAN+rVV10 of a compound of Sb, Te, Hg or Tl can be too wide as well as too narrow.", "With spin–orbit coupling a gap in r²SCAN+rVV10 is usually too narrow, unless the bands are inverted, so it needn't be nearer the real one than the gap without."], "caution": "Some of these results are doubtful; see the notes after them.", "values": {"host_band_gap_eV": 0.36, "stable_charges": [0, -1], "transition_levels": [{"charges": "0/-1", "above_valence_band_eV": 0.0, "below_conduction_band_eV": 0.36, "kind": "shallow acceptor"}], "formation_energy_with_fermi_level_at_valence_band_top_eV": {"0": 0.24, "-1": 0.24}, "formation_energy_with_fermi_level_in_mid_gap_eV": 0.07, "growth_for_these_energies": {"favours_the_defect": "most", "chemical_potentials_from_elements_at_0_K_eV": {"Sn": -0.67, "Sb": -1.13}, "in_equilibrium_with": ["the phases into which the crystal would decompose, in its place", "solid CaAu₂ from the Materials Project", "solid Ca₅AuSb₃ from our own calculations", "solid Ca₃Au₅ from Alexandria", "solid CaAuSn from the Materials Project"]}}, "structure": {"cell": {"a": 7.446}, "sites": [["Ca", "8c", 0.25, 0.25, 0.25], ["Au", "4a", 0, 0, 0], ["Sb", "4b", 0.5, 0.5, 0.5]], "relaxed_in": "r²SCAN+rVV10", "starting_structure": "a calculated one from the Open Quantum Materials Database"}, "ground_state": {"method": "r²SCAN+rVV10", "program": "our DFT code", "energy_above_hull_meV_per_atom": 43, "magnetic_order": "none"}, "notes_on_the_results": {"notes": ["Charges from +1 to −1 were calculated, in a supercell of 48 atoms whose images lie 10.5 Å apart. There, at one mean-value k-point, away from Γ, VASP relaxed nine defect structures with PBEsol, and then, with r²SCAN+rVV10, the best at each charge that the defect held. A relaxation stops, often at its first step in the second functional, once it is predicted to gain under 4 meV more in the first or 8 meV in the second, and that gain is counted. One that runs out of steps may have up to 50 meV left. The size correction (after Kumagai and Oba) uses a static permittivity of 47. Across a direct gap of only 0.50 eV that permittivity may be too large, and so the correction too small.", "Aligned by the mean electrostatic potential, HSE06's valence-band top lies 0.06 eV above r²SCAN+rVV10's, and its conduction-band bottom 0.04 eV below r²SCAN+rVV10's, whose gap is 0.46 eV with the supercell's settings. These values leave out spin–orbit coupling, which narrows the ground state's gap by 0.38 eV. Unless it is said below, a deep level stays put while those edges move, so its depth changes by that edge's shift.", "The level (0/−1) is shallow: no deeper state of its hole was found by a search that began in PBEsol, and a hydrogen-like model with a calculated band mass of 0.1 free-electron masses binds it by under 0.01 eV.", "At a charge of −1, it has 8 Ca at 3.23 Å and 6 Au at 3.54 to 3.59 Å, where Sb had 8 Ca at 3.22 Å and 6 Au at 3.72 Å.", "These energies put the crystal 43 meV per atom above its competing phases of other formulas, so it is taken as level with them, which narrows the chemical potentials' range or fixes them.", "With the Fermi level at the valence-band top, the formation energy is 1.04 eV at a charge of +1. By these runs that charge is never stable, and in a larger cell the defect may not keep it.", "With the Fermi level less than 0.11 eV below the conduction-band bottom its energy is below zero, so it would form until it had pushed the Fermi level back.", "The remaining notes are on the crystal's structure and ground state.", "Another structure of this formula, one from our own calculations in space group P2_1/m, lies 42 meV per atom below the crystal."]}, "run_times": {"this_property": ["Our DFT code, r²SCAN single point, 2 runs (4 atoms): 5 s (5×5×5 k-mesh) and 6 s (7×7×7 k-mesh) on 4 vCPUs (AMD EPYC).", "Our DFT code, r²SCAN single point with band energies, 4 runs (4 atoms, 6×6×6 k-mesh): from 6 s (bands at 18 k-points) to 7 s (bands at 21 k-points) on 4 vCPUs (AMD EPYC), summing to 26 s.", "Our DFT code, HSE06 single point with band energies (4 atoms, 5×5×5 k-mesh, bands at 3 k-points): 13 s on 16 vCPUs (AMD EPYC).", "Our DFT code, r²SCAN single point with band energies (4 atoms, 6×6×6 k-mesh, bands at 4 k-points): 6 s on 4 vCPUs (Intel Xeon).", "Our DFT code, r²SCAN DFPT Γ-point phonons, permittivity and Born charges with their ground state (4 atoms, 7×7×7 k-mesh, 11×11×11 k-mesh for the density and further k-points of its own for the field's response): 2.2 min on 4 vCPUs (Intel Xeon).", "pydefect, finite-size charge corrections, 8 runs: 2 to 3 s each on 4 vCPUs, summing to 18 s.", "Its runs, timed or not, include those on the perfect crystal, and any on an element, but not those behind its hull of competing phases."]}}